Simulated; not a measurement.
{"formula": "Zn5Ga4Al2", "space_group": "C2/m", "property": "relaxed structure and formation energy", "method": {"name": "r²SCAN", "program": "dft", "known_error": "On alloys and other crystals with few anions or none in our tests, it missed measured formation enthalpies by 0.05 eV per atom and volumes by 1.5% on average. Its competing phases and elements may have used any of our builds. Put on one zero, their energies agreed within 0.13 meV per atom in nine of ten, but about one magnetic run in fifty ended in another state."}, "notes": ["The hull is built from a list of measured and predicted phases of these elements, in the same method. Most of those were relaxed by a learned potential and then loosely by DFT, which in a few left the potential's cell as it was.", "The states at the Fermi level are averaged over about 0.1 eV.", "A label such as Zn1 counts that element's sites, in the structure's order.", "The formation energy is relative to hcp Zn, α-Ga and fcc Al.", "Our list of phases has no other structure of this formula, so none was compared."], "structure": {"cell": {"a": 21.301, "b": 2.728, "c": 6.216, "beta": 93.47}, "sites": [["Zn", "2a", 0, 0, 0], ["Zn", "4i", 0.2724, 0, 0.6704], ["Zn", "4i", 0.3043, 0, 0.0817], ["Ga", "4i", 0.396, 0, 0.8199], ["Ga", "4i", 0.4614, 0, 0.3373], ["Al", "4i", 0.1434, 0, 0.5691]], "relaxed_in": "r²SCAN", "before_relaxation": {"source": "a calculated one from the Alexandria database", "space_group": "C2/m", "cell": {"a": 21.55, "b": 2.799, "c": 6.281, "beta": 90.81}, "sites": [["Zn", "2a", 0, 0, 0], ["Zn", "4i", 0.2749, 0, 0.6677], ["Zn", "4i", 0.3049, 0, 0.0764], ["Ga", "4i", 0.3997, 0, 0.805], ["Ga", "4i", 0.4599, 0, 0.3461], ["Al", "4i", 0.1457, 0, 0.5849]]}}, "values": {"formation_energy_eV_per_atom": 0.057, "energy_above_hull_meV_per_atom": 57, "cohesive_energy_eV_per_atom": 2.3, "band_gap_eV": 0.0, "states_at_fermi_level_per_eV_per_atom": 0.29, "unenhanced_sommerfeld_coefficient_mJ_per_K2_per_mol_of_atoms": 0.69, "density_g_per_cm3": 6.08, "volume_Å3_per_atom": 16.39, "magnetic_order": "none", "dimensions_of_bonding": 3, "is_polar": false, "nearest_neighbours_Å": {"Ga–Ga": 2.53, "Zn–Zn": 2.6, "Zn–Ga": 2.62, "Ga–Al": 2.71}, "neighbours": {"Zn1": "8 Ga (4 at 2.67 and 4 at 2.78 Å) and 2 Zn at 2.73 Å", "Zn2": "7 Zn at 2.60 to 2.73 Å, 1 Ga at 2.74 Å and 3 Al (2 at 2.76 and 1 at 2.78 Å)", "Zn3": "7 Zn at 2.60 to 2.82 Å, 1 Ga at 2.62 Å and 2 Al at 2.74 Å", "Ga1": "4 Zn (1 at 2.62, 1 at 2.74 and 2 at 2.78 Å), 3 Ga (2 at 2.73 and 1 at 3.25 Å) and 2 Al at 2.86 Å", "Ga2": "4 Ga (1 at 2.53, 2 at 2.73 and 1 at 3.25 Å), 2 Zn at 2.67 Å and 2 Al at 2.71 Å", "Al": "4 Ga (2 at 2.71 and 2 at 2.86 Å), 2 Al at 2.73 Å and 5 Zn (2 at 2.74, 2 at 2.76 and 1 at 2.78 Å)"}, "lowest_mixture_of_other_formulas": [{"formula": "Zn", "share_of_atoms": 0.455}, {"formula": "Ga", "share_of_atoms": 0.364}, {"formula": "Al", "share_of_atoms": 0.182}], "energy_above_that_mixture_meV_per_atom": 57}, "notes_on_the_results": {"notes": ["DFT reaches this structure both by itself and after a learned potential has taken the relaxation's first steps. No distortion of lower symmetry was looked for, except any that an order of spins or orbitals brings, so the crystal may be unstable against one.", "No lower state came from starting with parallel spins."]}, "run_times": {"relaxation_and_ground_state": ["The learned potential PET-MAD, first guess at the structure, which DFT may not use (11 atoms): 18 s on 4 vCPUs (AMD EPYC).", "r²SCAN single point, 3 runs (11 atoms): from 11 s (225 k-points, light settings) to 17 s (60 k-points, spin-polarised) on 4 vCPUs (AMD EPYC), summing to 40 s.", "r²SCAN single point, 3 runs (11 atoms): from 8 s to 10 s (both of those: 225 k-points, spin-polarised, light settings) on 16 vCPUs (AMD EPYC), summing to 27 s.", "r²SCAN relaxation, 3 runs (11 atoms): from 9 s (80 k-points, 5 steps) to 18 s (560 k-points, 5 steps) on 16 vCPUs (AMD EPYC), summing to 45 s.", "r²SCAN single point with band energies (11 atoms, 320 k-points, bands at 404 k-points): 18 s on 16 vCPUs (AMD EPYC).", "Together these used 28 vCPU-minutes."]}}